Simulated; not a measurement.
{"formula": "MnSnSb2O8", "space_group": "Cmmm", "property": "relaxed structure and formation energy", "method": {"name": "r²SCAN", "program": "dft", "known_error": "On oxides and halides in our tests, it missed measured formation enthalpies by 0.07 eV per atom and volumes by 1% on average. Its competing phases and elements may have used any of our builds. Put on one zero, their energies agreed within 0.13 meV per atom in nine of ten, but about one magnetic run in fifty ended in another state."}, "notes": ["A learned potential took the relaxation's first steps, and DFT finished it. No distortion of lower symmetry was looked for, except any that an order of spins or orbitals brings, so the crystal may be unstable against one.", "The values with spin–orbit coupling rest on a further run, with no atom moved and the spins started along c. All the others leave it out.", "The hull is built from a list of measured and predicted phases of these elements, in the same method. Most of those were relaxed by a learned potential and then loosely by DFT, which in a few left the potential's cell as it was.", "In our tests the cohesive energies of 22 transition metals missed by 0.4 eV per atom on average, and a compound carries its elements' errors in proportion.", "The states at the Fermi level are averaged over about 0.1 eV.", "A label such as O1 counts that element's sites, in the structure's order.", "Our list of phases has no other structure of this formula, so none was compared.", "Without a U, r²SCAN can turn an insulating oxide or halide with moments into a metal.", "r²SCAN can give a metal moments that are too large, or that the real one lacks, and can choose the wrong order."], "structure": {"cell": {"a": 6.581, "b": 6.856, "c": 6.318}, "sites": [["Mn", "2a", 0, 0, 0], ["Sn", "2d", 0, 0, 0.5], ["Sb", "4l", 0, 0.5, 0.2463], ["O", "4i", 0, 0.3141, 0], ["O", "4j", 0, 0.3108, 0.5], ["O", "8o", 0.2023, 0, 0.2564]], "relaxed_in": "r²SCAN", "before_relaxation": {"source": "a calculated one from the Alexandria database", "space_group": "Cmmm", "cell": {"a": 6.661, "b": 6.986, "c": 6.391}, "sites": [["Mn", "2a", 0, 0, 0], ["Sn", "2d", 0, 0, 0.5], ["Sb", "4l", 0, 0.5, 0.2468], ["O", "4i", 0, 0.3159, 0], ["O", "4j", 0, 0.3118, 0.5], ["O", "8o", 0.2025, 0, 0.2574]]}}, "values": {"formation_energy_eV_per_atom": -1.708, "energy_above_hull_meV_per_atom": 28, "cohesive_energy_eV_per_atom": 4.57, "band_gap_eV": 0.0, "states_at_fermi_level_per_eV_per_atom": 0.13, "unenhanced_sommerfeld_coefficient_mJ_per_K2_per_mol_of_atoms": 0.31, "density_g_per_cm3": 6.35, "volume_Å3_per_atom": 11.88, "magnetic_order": "antiferromagnetic", "kind_of_order_is_decided_in_this_method": true, "net_moment_μB_per_formula_unit": 0.0, "formation_energy_with_spin_orbit_eV_per_atom": -1.699, "band_gap_with_spin_orbit_eV": 0.0, "states_at_fermi_level_with_spin_orbit_per_eV_per_atom": 0.13, "dimensions_of_bonding": 3, "is_polar": false, "nearest_neighbours_Å": {"Sb–O": 1.96, "Sn–O": 2.03, "Mn–O": 2.1}, "neighbours": {"Mn": "6 O (4 at 2.10 and 2 at 2.15 Å) [MnO₆ octahedron, angles 79 to 101°]", "Sn": "6 O (4 at 2.03 and 2 at 2.13 Å) [SnO₆ octahedron, angles 82 to 98°]", "Sb": "6 O (2 at 1.96, 2 at 2.01 and 2 at 2.06 Å) [SbO₆ octahedron, angles 78 to 102°]", "O1": "2 Sb at 2.01 Å and 1 Mn at 2.15 Å", "O2": "2 Sb at 2.06 Å and 1 Sn at 2.13 Å", "O3": "1 Sb at 1.96 Å, 1 Sn at 2.03 Å and 1 Mn at 2.10 Å"}, "shortest_distances_of_other_pairs_Å": {"Sb–Sb": 3.11, "Mn–Sn": 3.16, "Mn–Sb": 3.64, "Sn–Sb": 3.66}, "lowest_mixture_of_other_formulas": [{"formula": "MnSbO4", "space_group": "Cmmm", "share_of_atoms": 0.5, "formation_energy_eV_per_atom": -1.789, "structure_is_by_analogy": true}, {"formula": "SbO2", "space_group": "C2/c", "share_of_atoms": 0.25, "formation_energy_eV_per_atom": -1.499, "structure_is_from": "the Materials Project"}, {"formula": "SnO2", "space_group": "P4_2/mnm", "share_of_atoms": 0.25, "formation_energy_eV_per_atom": -1.869, "structure_is_from": "the Materials Project"}], "energy_above_that_mixture_meV_per_atom": 28}, "notes_on_the_results": {"notes": ["Through its 6 O, Mn shares edges with 2 Sn, and corners with 8 Sb. Through its 6 O, Sn shares edges with 2 Mn, and corners with 8 Sb. Through its 6 O, Sb shares edges with 2 Sb, and corners with 4 Mn and 4 Sn.", "The formation energy is relative to antiferromagnetic δ-Mn (lower in r²SCAN than its usual form), grey Sn, rhombohedral Sb and O₂ molecules.", "The relaxed crystal is itself among the listed phases, one from Alexandria."]}, "run_times": {"relaxation_and_ground_state": ["The learned potential PET-OMat, first guess at the structure, which DFT may not use (12 atoms): 8 s on 4 vCPUs (AMD EPYC).", "r²SCAN single point, 10 runs (spin-polarised): from 10 s to 50 s (both of those: 24 atoms, 72 k-points, light settings) on 4 vCPUs, summing to 3.7 min.", "r²SCAN single point (24 atoms, 320 k-points, spin-polarised): 18 s on 16 vCPUs (AMD EPYC).", "r²SCAN relaxation (12 atoms, 256 k-points, spin-polarised, 6 steps): 24 s on 4 vCPUs (Intel Xeon 6975P-C).", "r²SCAN single point with band energies (24 atoms, 320 k-points, bands at 240 k-points, spin-polarised): 5 s on one H100 GPU.", "r²SCAN single point with density of states (24 atoms, 72 k-points, 576-point k-mesh for the density of states, spin-polarised): 35 s on 16 vCPUs (AMD EPYC).", "r²SCAN+SOC single point with density of states (24 atoms, 72 k-points, 576-point k-mesh for the density of states): 85 s on 16 vCPUs (Intel Xeon 6975P-C).", "Together these used 54 vCPU-minutes and 5 s of an H100."]}}